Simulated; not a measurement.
{"formula": "VS2", "space_group": "P6_3mc", "property": "orbital make-up of the electronic states", "method": {"name": "r²SCAN+rVV10, with Löwdin's projections of the states", "program": "our DFT code", "known_error": "In our tests on 61 crystals, our DFT code and VASP agreed within 0.05 eV on a centre and 1 point on a share nine times in ten, but another choice of orbitals often changes a share by 10 to 60% of itself, and typically moves a centre by 0.1 eV, or by 0.3 for an early metal's d and 0.7 for a metal's p."}, "notes": ["Our DFT code projects the states on free atoms' orbitals, made orthogonal by Löwdin's method, and our own script averages over energy, so counts and shares are approximate.", "A shell's centre is the mean energy of the middle 80% of its filled states, over all its element's atoms, and its marks are the means around their 10% and 90% points. Its count includes its share of the bonds, so a formally empty shell has one too.", "Energies are from the Fermi level, and states are counted down to −17 eV. A shell may have gaps between its marks, so its centre is a mean and needn't be a level. Weight in a distant band can pull a mark far out, and the centre too.", "Densities of states are of both spins, and are converged to about 5%, except beside narrow peaks and in dips. Those at the Fermi level are averaged over about 0.1 eV, so beside a steep edge they take in its tail.", "The rest of the states lies in shells that aren't named, such as most elements' outer s, or in no orbital, as between the atoms. Most metals' empty p shells aren't projected on, so their neighbours' counts and shares take in part of that weight.", "The remaining notes are on the crystal's structure and ground state.", "r²SCAN+rVV10 can give a metal moments that are too large, or that the real one lacks, and can choose the wrong order."], "caution": "Some of these results are doubtful; see the notes after them.", "structure": {"cell": {"a": 3.253, "c": 11.69}, "sites": [["V", "2b", "1/3", "2/3", 0], ["S", "2a", 0, 0, 0.122], ["S", "2b", "1/3", "2/3", 0.3783]], "relaxed_in": "r²SCAN+rVV10", "starting_structure": "a calculated one from the Alexandria database"}, "values": {"filled_shells": {"V 3d": {"electrons_per_atom": 3.7, "centre_eV": -3.08, "lower_mark_eV": -7.0, "upper_mark_eV": -0.7}, "S 3p": {"electrons_per_atom": 4.4, "centre_eV": -3.6, "lower_mark_eV": -5.5, "upper_mark_eV": -1.6}}, "states_at_the_fermi_level_per_eV_per_atom": 0.13, "mean_states_per_eV_per_atom_in_ranges_from_the_fermi_level": {"−1.5 to 0 eV": 0.35, "−0.3 to 0 eV": 0.15, "0 to 0.3 eV": 1.0, "0 to 1.5 eV": 0.74}, "shares_at_the_fermi_level_percent": {"V 3d": 87, "S 3p": 11, "the rest": 2}, "states_at_the_fermi_level_per_eV_per_atom_of_its_element": {"V 3d": 0.34, "S 3p": 0.022}}, "ground_state": {"method": "r²SCAN+rVV10", "program": "our DFT code", "energy_above_hull_meV_per_atom": 30, "magnetic_order": "ferromagnetic", "kind_of_order_is_decided_in_this_method": false}, "notes_on_the_results": {"notes": ["Averaged over about 0.1 eV, the curve that gives the ranges' means has 0.299 at its own Fermi level, so the figures at the Fermi level depend much on how the states are smeared and sampled.", "Within 1.5 eV of the Fermi level the density of states, per eV and atom and averaged over about 0.1 eV, is highest (1.41) at +0.40 eV. It stays above half of that from +0.08 to +0.83 eV. Within 1.5 eV of the Fermi level it is lowest (0.11) at −0.10 eV.", "The remaining notes are on the crystal's structure and ground state.", "The crystal's relaxation began in space group Cmc2_1 with 6 atoms in the primitive cell, and ended within 0.03 Å of the higher symmetry of space group P6_3mc.", "Another structure of this formula, one from the Materials Project in space group P6_3/mmc, lies 16 meV per atom below the crystal.", "The magnetic order is undecided, since the lowest states are too close to rank with confidence.", "The V ions lie on a symmetry axis and, by a rough count from the net moment, may have their d level partly filled, and no run started from a Jahn–Teller distortion that alternates from ion to ion. So r²SCAN+rVV10 could have missed a gap that needs such a distortion, or an order of the orbitals or charges.", "The ground state's bands, in r²SCAN+rVV10, touch or overlap only slightly, and that functional can close a real gap."]}, "run_times": {"this_property": ["Our DFT code, r²SCAN+rVV10 single point with density of states (6 atoms, 507 k-points, 3,174-point k-mesh for the density of states, spin-polarised): 35 s on 16 vCPUs (Intel Xeon)."]}}